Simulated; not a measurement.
{"formula": "Cs2KAlH6", "space_group": "Fm-3m", "property": "effective masses", "method": {"name": "r²SCAN without spin–orbit coupling or phonons, as the bare bands' conductivity masses, averaged over each edge's carriers at 300 K", "program": "The DFT code and BoltzTraP2 26.3.1", "known_error": "We have no test on bands as narrow as its holes', whose masses depend strongly on the functional, and whose real carriers often hop as small polarons, while in our tests the electrons' masses of 12 semiconductors were 8% off HSE06's."}, "notes": ["The distance to the next band is the least at one k-point, among the states within 0.1 eV of the edge.", "The remaining notes are on the crystal's structure and ground state.", "The gap in r²SCAN is typically 20 to 30% too narrow, by our tests."], "structure": {"cell": {"a": 8.842}, "sites": [["Cs", "8c", 0.25, 0.25, 0.25], ["K", "4a", 0, 0, 0], ["Al", "4b", 0.5, 0.5, 0.5], ["H", "24e", 0.299, 0, 0]], "relaxed_in": "r²SCAN", "starting_structure": "a calculated one from the Alexandria database"}, "values": {"electron_mass_mₑ": 0.4, "electron_density_of_states_mass_mₑ": 0.39, "effective_density_of_conduction_states_at_300_K_per_cm3": 6.1e+18, "conduction_bottom_at": "Γ", "distance_to_the_next_conduction_band_eV": 2.91, "hole_mass_mₑ": 6.8, "hole_density_of_states_mass_mₑ": 22, "effective_density_of_valence_states_at_300_K_per_cm3": 2.6e+21, "valence_top_at": "W", "distance_to_the_next_valence_band_eV": 0.0}, "ground_state": {"method": "r²SCAN", "program": "dft", "energy_above_hull_meV_per_atom": 0, "magnetic_order": "none"}, "run_times": {"this_property": ["r²SCAN single point with band energies, 5 runs (10 atoms, 4×4×4 k-mesh): from 4 s (bands at 10 k-points) to 22 s (bands at 120 k-points) on 4 vCPUs (Intel Xeon), summing to 54 s.", "r²SCAN single point with band energies, 2 runs (10 atoms, 4×4×4 k-mesh, bands at 320 k-points): 3 to 4 s each on 16 vCPUs (AMD EPYC).", "BoltzTraP2, band interpolation and Boltzmann transport (10 atoms, 3 bands, 171 irreducible k-points): 8 s on 4 vCPUs (Intel Xeon).", "Together these used 6.0 vCPU-minutes."]}}